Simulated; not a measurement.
{"series": "Guests making the same hops into vacancies of amorphous Ta₄₀W₃₅Si₂₅: hop 2, between sites of W", "what_changes": "the guest", "about": "These values are gathered from the members' own records, and the series may have further members that aren't given here. A pair of members is compared in the methods that have both. The methods disagree on it if two put it in opposite orders, each by more than any stated margin, and it's otherwise too close to tell if one is within that margin. Signs are counted likewise. A percentage is null where the mean size is within the margin. Agreement between methods doesn't show that they're right.", "quantities": [{"quantity": "the energy of putting the guest on that site, against both elements, in eV", "methods_and_checks": ["Plane-wave PAW DFT, on paths that a learned potential proposed, in cells of 100 to 120 atoms that learned potentials quenched. The other methods are single points on them, and PBEsol's and RPBE's are scaled to their own volumes. This sort of host hasn't been checked. In metallic glasses, changes between guests in the main method's mean activation over the host's own atom missed those in measured activation energies of diffusion by 105% of their size. Sites differ, and one guest's barriers in one host scatter by a median 60% of their mean."], "members": [{"member": "Li", "r²SCAN": 0.3, "PBEsol": 0.33, "RPBE": 0.28}, {"member": "Be", "r²SCAN": 0.16, "PBEsol": 0.14, "RPBE": 0.11}, {"member": "B", "note": "With no vacancy beside it, the guest slid 1.2 Å off the site.", "r²SCAN": -0.05, "RPBE": -0.13}, {"member": "Mg", "r²SCAN": 0.86, "PBEsol": 0.91, "RPBE": 0.85}, {"member": "Al", "PBEsol": 0.08}, {"member": "Si", "r²SCAN": 0.11, "PBEsol": -0.15, "RPBE": 0.02}, {"member": "P", "r²SCAN": -0.64, "PBEsol": -0.82, "RPBE": -0.62}, {"member": "K", "r²SCAN": 5.36, "PBEsol": 5.16, "RPBE": 5.46}, {"member": "Ti", "r²SCAN": -0.82, "PBEsol": -0.78, "RPBE": -0.75}, {"member": "V", "r²SCAN": -0.66, "PBEsol": -0.58, "RPBE": -0.58}, {"member": "Cr"}, {"member": "Mn"}, {"member": "Fe"}, {"member": "Co"}, {"member": "Ni"}, {"member": "Cu", "r²SCAN": 0.18, "PBEsol": 0.16, "RPBE": 0.18}, {"member": "Zn", "r²SCAN": 0.46, "PBEsol": 0.44, "RPBE": 0.5}, {"member": "Ga", "r²SCAN": 0.43, "PBEsol": 0.33, "RPBE": 0.45}, {"member": "Ge", "r²SCAN": 0.78, "PBEsol": 0.5, "RPBE": 0.69}, {"member": "Y", "r²SCAN": 1.12, "PBEsol": 0.99, "RPBE": 1.03}, {"member": "Zr", "r²SCAN": -0.3, "PBEsol": -0.3, "RPBE": -0.3}, {"member": "Nb", "r²SCAN": -0.46, "PBEsol": -0.39, "RPBE": -0.42}, {"member": "Ru", "r²SCAN": -0.91, "PBEsol": -0.84, "RPBE": -0.88}, {"member": "Rh", "r²SCAN": -1.22, "PBEsol": -1.17, "RPBE": -1.17}, {"member": "Pd", "r²SCAN": -0.54, "PBEsol": -0.64, "RPBE": -0.55}, {"member": "Ag", "r²SCAN": 1.28, "PBEsol": 1.09, "RPBE": 1.22}, {"member": "In", "r²SCAN": 1.66, "PBEsol": 1.61, "RPBE": 1.78}, {"member": "Sn", "r²SCAN": 1.74, "PBEsol": 1.6, "RPBE": 1.72}, {"member": "Sb", "r²SCAN": 2.1, "PBEsol": 1.81, "RPBE": 1.97}, {"member": "La", "r²SCAN": 2.76, "PBEsol": 2.47, "RPBE": 2.53}, {"member": "Hf", "r²SCAN": -0.33, "PBEsol": -0.29}, {"member": "Ta", "r²SCAN": -0.34, "RPBE": -0.29}, {"member": "Re", "r²SCAN": -0.42, "PBEsol": -0.34, "RPBE": -0.37}, {"member": "Ir", "r²SCAN": -1.19, "PBEsol": -1.1, "RPBE": -1.14}, {"member": "Pt", "r²SCAN": -1.06, "PBEsol": -1.04, "RPBE": -1.01}, {"member": "Au", "r²SCAN": 0.59, "PBEsol": 0.43, "RPBE": 0.54}, {"member": "Bi", "r²SCAN": 3.51, "PBEsol": 3.12, "RPBE": 3.28}]}, {"quantity": "the guest's binding to the vacancy, positive where they attract, in eV", "methods_and_checks": ["Plane-wave PAW DFT, on paths that a learned potential proposed, in cells of 100 to 120 atoms that learned potentials quenched. The other methods are single points on them, and PBEsol's and RPBE's are scaled to their own volumes. This sort of host hasn't been checked. In metallic glasses, changes between guests in the main method's mean activation over the host's own atom missed those in measured activation energies of diffusion by 105% of their size. Sites differ, and one guest's barriers in one host scatter by a median 60% of their mean."], "members": [{"member": "Li", "note": "The guest's places with and without the vacancy are 2.3 Å apart, so the difference between two sites would count as binding."}, {"member": "Be", "note": "The guest's places with and without the vacancy are 2.9 Å apart, so the difference between two sites would count as binding."}, {"member": "B", "note": "Beside the vacancy the guest led to an arrangement that is lower for the host's own atom too, and that gain would count as binding."}, {"member": "Mg", "note": "The guest's places with and without the vacancy are 2.2 Å apart, so the difference between two sites would count as binding."}, {"member": "Al", "note": "The guest's places with and without the vacancy are 2.4 Å apart, so the difference between two sites would count as binding."}, {"member": "Si", "note": "The guest's places with and without the vacancy are 2.7 Å apart, so the difference between two sites would count as binding."}, {"member": "P", "note": "Beside the vacancy the guest led to an arrangement that is lower for the host's own atom too, and that gain would count as binding."}, {"member": "K", "note": "The guest's places with and without the vacancy are 1.9 Å apart, so the difference between two sites would count as binding."}, {"member": "Ti", "note": "The pair falls from its start with hardly any barrier, so that is no resting place."}, {"member": "V", "r²SCAN": 0.0, "PBEsol": 0.01, "RPBE": 0.02}, {"member": "Cr"}, {"member": "Mn"}, {"member": "Fe"}, {"member": "Co"}, {"member": "Ni"}, {"member": "Cu", "note": "The guest's places with and without the vacancy are 2.5 Å apart, so the difference between two sites would count as binding."}, {"member": "Zn", "note": "The guest's places with and without the vacancy are 2.3 Å apart, so the difference between two sites would count as binding."}, {"member": "Ga", "note": "The guest's places with and without the vacancy are 2.4 Å apart, so the difference between two sites would count as binding."}, {"member": "Ge", "note": "The guest's places with and without the vacancy are 2.5 Å apart, so the difference between two sites would count as binding."}, {"member": "Y", "note": "The guest's places with and without the vacancy are 2.1 Å apart, so the difference between two sites would count as binding."}, {"member": "Zr", "note": "The guest's places with and without the vacancy are 2.2 Å apart, so the difference between two sites would count as binding."}, {"member": "Nb", "r²SCAN": 0.19, "PBEsol": 0.18, "RPBE": 0.17}, {"member": "Ru", "r²SCAN": 0.14, "PBEsol": 0.1, "RPBE": 0.1}, {"member": "Rh", "r²SCAN": 0.2, "PBEsol": 0.15, "RPBE": 0.16}, {"member": "Pd", "note": "The guest's places with and without the vacancy are 2.3 Å apart, so the difference between two sites would count as binding."}, {"member": "Ag", "note": "The guest's places with and without the vacancy are 2.2 Å apart, so the difference between two sites would count as binding."}, {"member": "In", "note": "The guest's places with and without the vacancy are 2.2 Å apart, so the difference between two sites would count as binding."}, {"member": "Sn", "note": "The guest's places with and without the vacancy are 2.2 Å apart, so the difference between two sites would count as binding."}, {"member": "Sb", "note": "The guest's places with and without the vacancy are 2.3 Å apart, so the difference between two sites would count as binding."}, {"member": "La", "note": "The guest's places with and without the vacancy are 1.9 Å apart, so the difference between two sites would count as binding."}, {"member": "Hf", "note": "The guest's places with and without the vacancy are 2.2 Å apart, so the difference between two sites would count as binding."}, {"member": "Ta", "r²SCAN": 0.12, "PBEsol": 0.12, "RPBE": 0.12}, {"member": "Re", "r²SCAN": 0.03, "PBEsol": 0.01, "RPBE": 0.01}, {"member": "Ir", "r²SCAN": 0.16, "PBEsol": 0.1, "RPBE": 0.11}, {"member": "Pt", "note": "The guest's places with and without the vacancy are 2.3 Å apart, so the difference between two sites would count as binding."}, {"member": "Au", "note": "The guest's places with and without the vacancy are 2.2 Å apart, so the difference between two sites would count as binding."}, {"member": "Bi", "note": "The guest's places with and without the vacancy are 2.2 Å apart, so the difference between two sites would count as binding."}]}, {"quantity": "the hop's barrier, in eV", "methods_and_checks": ["Plane-wave PAW DFT, on paths that a learned potential proposed, in cells of 100 to 120 atoms that learned potentials quenched. The other methods are single points on them, and PBEsol's and RPBE's are scaled to their own volumes. This sort of host hasn't been checked. In metallic glasses, changes between guests in the main method's mean activation over the host's own atom missed those in measured activation energies of diffusion by 105% of their size. Sites differ, and one guest's barriers in one host scatter by a median 60% of their mean."], "members": [{"member": "Li", "note": "From both sites the guest relaxed to within 1 Å of one place, so it makes no hop between them."}, {"member": "Be", "note": "From both sites the guest relaxed to within 1 Å of one place, so it makes no hop between them."}, {"member": "B", "note": "Its record lists a doubt.", "r²SCAN": 0.56, "PBEsol": 0.4, "RPBE": 0.54}, {"member": "Mg", "note": "From both sites the guest relaxed to within 1 Å of one place, so it makes no hop between them."}, {"member": "Al", "note": "From both sites the guest relaxed to within 1 Å of one place, so it makes no hop between them."}, {"member": "Si", "note": "From both sites the guest relaxed to within 1 Å of one place, so it makes no hop between them."}, {"member": "P", "note": "Its record lists a doubt.", "r²SCAN": 0.1, "PBEsol": -0.02, "RPBE": 0.08}, {"member": "K", "note": "From both sites the guest relaxed to within 1 Å of one place, so it makes no hop between them."}, {"member": "Ti", "note": "The guest hardly rests at its start, as its path rises by under 0.05 eV, on the band or in the single points."}, {"member": "V", "r²SCAN": 0.2, "PBEsol": 0.14, "RPBE": 0.16}, {"member": "Cr"}, {"member": "Mn"}, {"member": "Fe"}, {"member": "Co"}, {"member": "Ni"}, {"member": "Cu", "note": "From both sites the guest relaxed to within 1 Å of one place, so it makes no hop between them."}, {"member": "Zn", "note": "From both sites the guest relaxed to within 1 Å of one place, so it makes no hop between them."}, {"member": "Ga", "note": "From both sites the guest relaxed to within 1 Å of one place, so it makes no hop between them."}, {"member": "Ge", "note": "From both sites the guest relaxed to within 1 Å of one place, so it makes no hop between them."}, {"member": "Y", "note": "From both sites the guest relaxed to within 1 Å of one place, so it makes no hop between them."}, {"member": "Zr", "note": "From both sites the guest relaxed to within 1 Å of one place, so it makes no hop between them."}, {"member": "Nb", "r²SCAN": 0.12, "PBEsol": 0.04, "RPBE": 0.08}, {"member": "Ru", "r²SCAN": 0.23, "PBEsol": 0.19, "RPBE": 0.19}, {"member": "Rh", "r²SCAN": 0.1, "RPBE": 0.05}, {"member": "Pd", "note": "From both sites the guest relaxed to within 1 Å of one place, so it makes no hop between them."}, {"member": "Ag", "note": "From both sites the guest relaxed to within 1 Å of one place, so it makes no hop between them."}, {"member": "In", "note": "From both sites the guest relaxed to within 1 Å of one place, so it makes no hop between them."}, {"member": "Sn", "note": "From both sites the guest relaxed to within 1 Å of one place, so it makes no hop between them."}, {"member": "Sb", "note": "From both sites the guest relaxed to within 1 Å of one place, so it makes no hop between them."}, {"member": "La", "note": "From both sites the guest relaxed to within 1 Å of one place, so it makes no hop between them."}, {"member": "Hf", "note": "From both sites the guest relaxed to within 1 Å of one place, so it makes no hop between them."}, {"member": "Ta", "r²SCAN": 0.1, "PBEsol": 0.01, "RPBE": 0.05}, {"member": "W", "r²SCAN": 0.33, "PBEsol": 0.24}, {"member": "Re", "r²SCAN": 0.38, "PBEsol": 0.3, "RPBE": 0.32}, {"member": "Ir", "r²SCAN": 0.08, "PBEsol": 0.06, "RPBE": 0.05}, {"member": "Pt", "note": "From both sites the guest relaxed to within 1 Å of one place, so it makes no hop between them."}, {"member": "Au", "note": "From both sites the guest relaxed to within 1 Å of one place, so it makes no hop between them."}, {"member": "Bi", "note": "From both sites the guest relaxed to within 1 Å of one place, so it makes no hop between them."}]}, {"quantity": "the energy of forming the vacancy beside the guest and making the hop, over that for the host's own atom, in eV", "methods_and_checks": ["Plane-wave PAW DFT, on paths that a learned potential proposed, in cells of 100 to 120 atoms that learned potentials quenched. The other methods are single points on them, and PBEsol's and RPBE's are scaled to their own volumes. This sort of host hasn't been checked. In metallic glasses, changes between guests in the main method's mean activation over the host's own atom missed those in measured activation energies of diffusion by 105% of their size. Sites differ, and one guest's barriers in one host scatter by a median 60% of their mean."], "members": [{"member": "Li", "note": "From both sites the guest relaxed to within 1 Å of one place, so it makes no hop between them."}, {"member": "Be", "note": "From both sites the guest relaxed to within 1 Å of one place, so it makes no hop between them."}, {"member": "B", "note": "Beside the vacancy the guest led to an arrangement that is lower for the host's own atom too, and that gain would count as binding."}, {"member": "Mg", "note": "From both sites the guest relaxed to within 1 Å of one place, so it makes no hop between them."}, {"member": "Al", "note": "From both sites the guest relaxed to within 1 Å of one place, so it makes no hop between them."}, {"member": "Si", "note": "From both sites the guest relaxed to within 1 Å of one place, so it makes no hop between them."}, {"member": "P", "note": "Beside the vacancy the guest led to an arrangement that is lower for the host's own atom too, and that gain would count as binding."}, {"member": "K", "note": "From both sites the guest relaxed to within 1 Å of one place, so it makes no hop between them."}, {"member": "Ti", "note": "The guest hardly rests at its start, as its path rises by under 0.05 eV, on the band or in the single points."}, {"member": "V", "r²SCAN": -0.14, "PBEsol": -0.11, "RPBE": -0.12}, {"member": "Cr"}, {"member": "Mn"}, {"member": "Fe"}, {"member": "Co"}, {"member": "Ni"}, {"member": "Cu", "note": "From both sites the guest relaxed to within 1 Å of one place, so it makes no hop between them."}, {"member": "Zn", "note": "From both sites the guest relaxed to within 1 Å of one place, so it makes no hop between them."}, {"member": "Ga", "note": "From both sites the guest relaxed to within 1 Å of one place, so it makes no hop between them."}, {"member": "Ge", "note": "From both sites the guest relaxed to within 1 Å of one place, so it makes no hop between them."}, {"member": "Y", "note": "From both sites the guest relaxed to within 1 Å of one place, so it makes no hop between them."}, {"member": "Zr", "note": "From both sites the guest relaxed to within 1 Å of one place, so it makes no hop between them."}, {"member": "Nb", "r²SCAN": -0.41, "PBEsol": -0.38, "RPBE": -0.35}, {"member": "Ru", "r²SCAN": -0.25, "PBEsol": -0.15, "RPBE": -0.18}, {"member": "Rh", "r²SCAN": -0.43, "PBEsol": -0.32, "RPBE": -0.37}, {"member": "Pd", "note": "From both sites the guest relaxed to within 1 Å of one place, so it makes no hop between them."}, {"member": "Ag", "note": "From both sites the guest relaxed to within 1 Å of one place, so it makes no hop between them."}, {"member": "In", "note": "From both sites the guest relaxed to within 1 Å of one place, so it makes no hop between them."}, {"member": "Sn", "note": "From both sites the guest relaxed to within 1 Å of one place, so it makes no hop between them."}, {"member": "Sb", "note": "From both sites the guest relaxed to within 1 Å of one place, so it makes no hop between them."}, {"member": "La", "note": "From both sites the guest relaxed to within 1 Å of one place, so it makes no hop between them."}, {"member": "Hf", "note": "From both sites the guest relaxed to within 1 Å of one place, so it makes no hop between them."}, {"member": "Ta", "r²SCAN": -0.35, "PBEsol": -0.35, "RPBE": -0.33}, {"member": "Re", "r²SCAN": 0.01, "PBEsol": 0.05, "RPBE": 0.05}, {"member": "Ir", "r²SCAN": -0.41, "PBEsol": -0.28, "RPBE": -0.32}, {"member": "Pt", "note": "From both sites the guest relaxed to within 1 Å of one place, so it makes no hop between them."}, {"member": "Au", "note": "From both sites the guest relaxed to within 1 Å of one place, so it makes no hop between them."}, {"member": "Bi", "note": "From both sites the guest relaxed to within 1 Å of one place, so it makes no hop between them."}]}]}